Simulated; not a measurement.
{"formula": "LaSi3", "space_group": "P6_3/mmc", "property": "plasma frequency and Fermi velocity", "method": {"name": "r²SCAN", "program": "The DFT code and BoltzTraP2 26.3.1", "known_error": "In our tests on 28 metals, its plasma frequencies missed the measured ones by 13% in the median and were mostly too high, most of all in the magnets Fe and FeSn, at 1.7 and 2.6 times the measured."}, "notes": ["BoltzTraP2 interpolated the bands from 1785 irreducible k-points. The sums over the Fermi surface are at 300 K, without spin–orbit coupling. The plasma frequency is Drude's, unscreened. All electrons are taken to have one mean free path λ, which isn't calculated. Correlations that make electrons heavier are left out."], "values": {"plasma_frequency_eV": 6.24, "rms_fermi_velocity_1e5_m_per_s": 9.16, "resistivity_times_mean_free_path_1e-16_ohm_m2": 12.4, "lowest_plasma_frequency_eV": 3.93, "highest_plasma_frequency_eV": 9.27, "resistivity_times_mean_free_path_along_best_axis_1e-16_ohm_m2": 6.19, "resistivity_times_mean_free_path_along_worst_axis_1e-16_ohm_m2": 25.1}, "structure": {"cell": {"a": 6.343, "c": 4.554}, "sites": [["La", "2c", "1/3", "2/3", 0.25], ["Si", "6h", 0.8693, 0.7386, 0.25]], "relaxed_in": "r²SCAN", "starting_structure": "a calculated one from the Alexandria database"}, "ground_state": {"method": "r²SCAN", "program": "dft", "energy_above_hull_meV_per_atom": 143, "magnetic_order": "none"}, "notes_on_the_results": {"notes": ["The plasma frequency is 3.93 eV in the ab plane and 9.27 along c, with a root mean square of 6.24. On their own k-mesh, these sums have 0.35 states per eV and atom at the Fermi level.", "The resistivity times λ is 25.1 × 10⁻¹⁶ Ω m² in the ab plane and 6.19 along c, with a harmonic mean of 12.4."]}, "run_times": {"this_property": ["r²SCAN single point with band energies, 2 runs (8 atoms, 324 k-points): 14 s (bands at 60 k-points) and 18 s (bands at 128 k-points) on 4 vCPUs (Intel Xeon).", "r²SCAN single point with band energies, 7 runs (8 atoms, 324 k-points): from 5 s (bands at 720 k-points) to 32 s (bands at 1,785 k-points) on 16 vCPUs, summing to 81 s.", "BoltzTraP2, band interpolation and Boltzmann transport, 5 runs (8 atoms, 6 bands): from 11 s (60 irreducible k-points) to 33 s (1,785 irreducible k-points) on 4 vCPUs (Intel Xeon), summing to 84 s.", "Together these used 29 vCPU-minutes."]}}